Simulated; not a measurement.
{"formula": "Pd3Pt4In", "space_group": "I4/mmm", "property": "magnetic ground state among collinear orders", "method": {"name": "r²SCAN", "program": "dft", "known_error": "On metals with no moment on V to Ni or in an f shell in our tests, it told rightly whether a magnet has a net moment or is an antiferromagnet in 4 of 7, gave moments to 7 of 18 that have no magnetic order, and made weak magnets' moments several times too large. Its competing phases and elements may have used any of our builds. Put on one zero, their energies agreed within 0.13 meV per atom in nine of ten, but about one magnetic run in fifty ended in another state."}, "notes": ["The moments are spins alone, and a site's is that within a sphere whose radius is about 0.4 of its atom's shortest bond.", "A label such as Pd1 counts that element's sites, in the structure's order.", "The values with spin–orbit coupling rest on a further run, with no atom moved and the spins started along c. All the others leave it out."], "caution": "Some of these results are doubtful; see the notes after them.", "values": {"magnetic_order": "ferromagnetic", "kind_of_order_is_decided_in_this_method": false, "net_moment_μB_per_formula_unit": 0.76, "magnetisation_T": 0.071, "site_moments_μB": {"Pd1": 0.13, "Pd2": 0.13, "Pt": 0.1}, "spin_polarisation_at_fermi_level_percent": -13, "with_spin_orbit": {"net_spin_moment_μB_per_formula_unit": 0.0}, "without_it_on_the_same_k_points": {"net_spin_moment_μB_per_formula_unit": 0.72}, "list_of_orders": [{"order": "parallel spins", "energy_meV_per_magnetic_atom": 0}, {"order": "no moments", "energy_meV_per_magnetic_atom": 2.1}]}, "structure": {"cell": {"a": 3.94, "c": 16.05}, "sites": [["Pd", "2a", 0, 0, 0], ["Pd", "4e", 0, 0, 0.2485], ["Pt", "8g", 0, 0.5, 0.1268], ["In", "2b", 0, 0, 0.5]], "relaxed_in": "r²SCAN", "starting_structure": "a calculated one from the Alexandria database"}, "ground_state": {"method": "r²SCAN", "program": "dft", "energy_above_hull_meV_per_atom": 18}, "notes_on_the_results": {"notes": ["By their coarse meshes of k-points, the list's energies can be several meV off.", "The polarisation is averaged over about 0.1 eV, and is negative since it favours the minority spin.", "The magnetic order is undecided, since the lowest states are too close to rank with confidence. One of them has no moments, and the values are for another. DFT often gives a metal weak moments that the real one lacks, so this one's may not be real.", "This is the lowest state found from eight collinear starts. The list's distances and energies, per Pd or Pt atom, are from rougher runs with fewer k-points, on the structure relaxed from parallel spins. With the two compared states relaxed and with the full k-points, the best other state lies 0.7 meV per Pd or Pt atom higher.", "Its states at the Fermi level have no value with spin–orbit coupling, since the ground state and the further runs with it and without it don't all have the same net moment, which may or may not be the coupling's doing.", "The moments vanish in a run with spin–orbit coupling, so the magnetic order that is given may exist only without it."]}}